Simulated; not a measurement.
{"subject": "Segregation of Ni to the coincidence interface of Ru(0001) with N-terminated WC-type TaN(0001)", "series": ["Guests at the coincidence interface of Ru(0001) with N-terminated WC-type TaN(0001), in which the guest changes", "Ni at the interfaces of Ru (hcp), in which the other material or the faces that meet changes"], "method": "Plane-wave PAW r²SCAN, at a cutoff of 510 eV, with no spin–orbit coupling, zero-point energy or entropy. The periodic cell has 187 sites and one guest for every 1.01 nm² of the interface, 10.8 Å from its images. Its size is fixed, and its second interface, whose atoms are held, is 12.3 Å away across the Ru. The learned potential PET-MAD proposed forms at the interface from 27 starts. r²SCAN relaxed 7 of those forms, mostly the likeliest to be lowest. The perfect crystal, in a cell of 96 sites, was searched likewise. The starts had the guest both on sites and in holes, and an atom that it replaces goes to the perfect crystal. A guest beside a vacancy wasn't tried, and a large one may lie lower there. Nor was it tried on the sites of the TaN or inside that, where it may lie lower. Relaxations ran to 0.015 eV/Å, looser than the program's default, on 4 k-points with a Gaussian smearing of 0.25 eV. Each energy is a single point on 25 k-points, at a smearing of 0.15 eV, with a search for lower electronic states, extrapolated to no smearing. In those the program solves a few k-points and interpolates to the rest, which isn't its default, and the search's trials take a coarser mesh. The other cells' meshes are about as dense. The other methods are such single points on r²SCAN's lowest structures, scaled to their own volume of Ru: PBEsol (480 eV, lengths × 0.9954) and RPBE (480 eV, lengths × 1.0116). Neighbours are an element's atoms up to 1.25 times as far as its nearest. A segregation energy is a form's energy less that of the guest's lowest form in the perfect crystal, so a negative one means that the interface binds it. Whether the guest would dissolve or precipitate isn't tested.", "known_errors": "In our tests on 6 cases at interfaces, twice the area moved the lowest segregation energy by 0.04 eV on average (8% of the mean size, and at most 0.11 eV), and the change in the work of separation by 0.07 eV on average (8% of the mean size, and at most 0.18 eV). Harder searches on other potentials found a form over 0.05 eV lower, in the bulk or at the interface, in none of 20 random cases, and on the faces in 4 of 20. None of those tests had a compound wire or SiO2. ", "lab_check": "Too few measurements could be compared to pass or fail our segregation energies at interfaces. Against the only one, a loosely measured enthalpy at Al's interface with Al₂O₃, r²SCAN bound the guest too weakly, by 57% of the measured size.", "clean_interface": {"method": "r²SCAN", "surface_cells_of_wire_and_partner": [16, 13], "angle_between_their_shortest_lattice_vectors_deg": 13.9, "wire_strain_percent": 0, "partner_principal_strains_percent": [2.2, 2.2], "wire_thickness_A": 12.3, "partner_thickness_A": 10.0, "wire_atoms_in_a_full_layer": 16, "wire_atoms_added_at_the_interface": 0, "wires_outer_layers": [{"atoms": 16, "spacing_from_the_partners_first_layer_A": 1.81}], "pairs_across_the_interface": {"Ru-N": {"shortest_A": 1.97, "within_2.6_A": {"pairs_per_nm2": 18.7, "mean_A": 2.11}}, "Ru-Ta": {"shortest_A": 2.98, "within_3.79_A": {"pairs_per_nm2": 35.5, "mean_A": 3.43}}}, "work_of_separation_J_m2": 3.05, "work_of_parting_one_layer_within_the_wire_J_m2": 5.81, "found_by": "learned potentials' searches over translations and the number of the wire's atoms, with the lowest forms relaxed in r²SCAN. The orientation and termination were chosen, and the interface was kept sharp."}, "in_the_perfect_crystal": [{"form": "in place of Ru", "r²SCAN": {"site_without_the_guest": {"neighbours": "12 Ru at a mean 2.67 Å", "Voronoi_volume_A3": 13.5}, "guest_to_neighbours_A": {"Ru": [2.63, 2.63, 2.63, 2.63, 2.63, 2.63, 2.69, 2.69, 2.69, 2.69, 2.69, 2.7]}, "guest_Voronoi_volume_A3": 13.3, "largest_move_of_the_host_A": 0.02, "guest_Bader_charge_e": 0.02, "guest_Hirshfeld_moment_muB": 0.0}, "PBEsol": {"guest_Hirshfeld_moment_muB": 0.0}, "RPBE": {"guest_Hirshfeld_moment_muB": 0.0}}], "at_the_interface": [{"form": "in place of Ru, 0.9 Å from the plane", "such_places_per_nm2": 2.96, "r²SCAN": {"site_without_the_guest": {"neighbours": "1 N at a mean 2.12 Å and 9 Ru at a mean 2.69 Å", "Voronoi_volume_A3": 12.8}, "guest_to_neighbours_A": {"N": [2.04], "Ru": [2.57, 2.61, 2.64, 2.66, 2.67, 2.68, 2.76, 2.76, 2.9]}, "guest_Voronoi_volume_A3": 12.7, "largest_move_of_the_host_A": 0.04, "guest_Bader_charge_e": 0.27, "guest_Hirshfeld_moment_muB": 0.0, "segregation_energy_eV": -0.58}, "PBEsol": {"guest_Hirshfeld_moment_muB": 0.0}, "RPBE": {"guest_Hirshfeld_moment_muB": 0.0}}, {"form": "in place of Ru, 0.9 Å from the plane", "such_places_per_nm2": 2.96, "r²SCAN": {"site_without_the_guest": {"neighbours": "1 N at a mean 2.17 Å and 9 Ru at a mean 2.65 Å", "Voronoi_volume_A3": 12.7}, "guest_to_neighbours_A": {"N": [2.09], "Ru": [2.53, 2.56, 2.57, 2.62, 2.68, 2.68, 2.71, 2.73, 2.81]}, "guest_Voronoi_volume_A3": 12.5, "largest_move_of_the_host_A": 0.04, "guest_Bader_charge_e": 0.27, "guest_Hirshfeld_moment_muB": 0.0, "segregation_energy_eV": -0.57}}, {"form": "in place of Ru, 0.9 Å from the plane", "such_places_per_nm2": 2.96, "r²SCAN": {"site_without_the_guest": {"neighbours": "1 N at a mean 1.99 Å and 9 Ru at a mean 2.66 Å", "Voronoi_volume_A3": 12.8}, "guest_to_neighbours_A": {"N": [1.89], "Ru": [2.55, 2.56, 2.63, 2.64, 2.69, 2.69, 2.7, 2.78, 2.79]}, "guest_Voronoi_volume_A3": 12.6, "largest_move_of_the_host_A": 0.09, "guest_Bader_charge_e": 0.26, "guest_Hirshfeld_moment_muB": 0.0, "segregation_energy_eV": -0.5}}, {"form": "in place of Ru, 0.9 Å from the plane", "such_places_per_nm2": 2.96, "r²SCAN": {"site_without_the_guest": {"neighbours": "1 N at a mean 2.00 Å and 9 Ru at a mean 2.66 Å", "Voronoi_volume_A3": 12.8}, "guest_to_neighbours_A": {"N": [1.88], "Ru": [2.58, 2.6, 2.64, 2.67, 2.67, 2.68, 2.69, 2.74, 2.79]}, "guest_Voronoi_volume_A3": 12.6, "largest_move_of_the_host_A": 0.06, "guest_Bader_charge_e": 0.26, "guest_Hirshfeld_moment_muB": 0.0, "segregation_energy_eV": -0.45}}, {"form": "in place of Ru, 0.8 Å from the plane (the tightest site)", "such_places_per_nm2": 2.96, "r²SCAN": {"site_without_the_guest": {"neighbours": "2 N at a mean 2.23 Å, 9 Ru at a mean 2.69 Å and 3 Ta at a mean 3.49 Å", "Voronoi_volume_A3": 12.6}, "guest_to_neighbours_A": {"N": [2.23, 2.24], "Ru": [2.6, 2.62, 2.62, 2.64, 2.64, 2.69, 2.73, 2.76, 2.82], "Ta": [3.01, 3.71, 3.72]}, "guest_Voronoi_volume_A3": 12.5, "largest_move_of_the_host_A": 0.07, "guest_Bader_charge_e": 0.29, "guest_Hirshfeld_moment_muB": 0.19, "segregation_energy_eV": -0.45}}, {"form": "in place of Ru, 1.0 Å from the plane", "such_places_per_nm2": 0.99, "r²SCAN": {"site_without_the_guest": {"neighbours": "1 N at a mean 1.97 Å and 9 Ru at a mean 2.65 Å", "Voronoi_volume_A3": 12.6}, "guest_to_neighbours_A": {"N": [1.85]}, "guest_Voronoi_volume_A3": 12.5, "largest_move_of_the_host_A": 0.04, "guest_Bader_charge_e": 0.26, "guest_Hirshfeld_moment_muB": 0.0, "segregation_energy_eV": -0.3}}, {"form": "in place of Ru, 3.0 Å from the plane (the roomiest site)", "such_places_per_nm2": 2.96, "r²SCAN": {"site_without_the_guest": {"neighbours": "12 Ru at a mean 2.67 Å", "Voronoi_volume_A3": 13.5}, "guest_to_neighbours_A": {"Ru": [2.57, 2.64, 2.65, 2.65, 2.66, 2.66, 2.68, 2.68, 2.68, 2.68, 2.68, 2.72]}, "guest_Voronoi_volume_A3": 13.3, "largest_move_of_the_host_A": 0.05, "guest_Bader_charge_e": 0.03, "guest_Hirshfeld_moment_muB": 0.0, "segregation_energy_eV": 0.0}}], "lowest_form": {"segregation_energy_eV": {"r²SCAN": -0.58, "PBEsol": -0.55, "RPBE": -0.54}, "agreement": "The methods agree on the sign. In r²SCAN, PBEsol and RPBE the interface binds the guest. They span 0.04 eV, or 7% of the largest."}, "cohesion": {"method": "The cell is parted between its two materials by 13 Å of vacuum, with a dipole correction, and relaxed. The change in the work of separation is the guest's energy on the faces less that in its lowest form at the interface (Rice and Wang's measure), so a positive one strengthens it and a negative one embrittles it. This is ideal brittle parting, with no plasticity, and it matters only as far as the guest gathers there. r²SCAN relaxed 4 of the potential's forms on the faces. The two materials stay joined at the cell's second interface.", "lab_check": "This sort missed its lab check, of the sign of a guest's effect on adhesion. With the guest in the lowest form that counted on either face, r²SCAN (in some cases r²SCAN+rVV10) had the right sign in 12 of 13 cases where it lowers a measured adhesion, and in 6 of 11 where it raises one (3 of 11 before we found values on oxides' faces unsound, and stopped counting them). With the guest kept on the wire's face those were 9 of 13 and 9 of 11. Most of the measurements are loose, and a bare face can be far more reactive than a real one.", "doubts": ["Some of these results are doubtful; see the notes after them."], "with_the_guest_on_the_face_of_the_wire": {"form": "in place of Ru, in the outermost plane of the face of Ru", "r²SCAN": {"site_without_the_guest": {"neighbours": "9 Ru at a mean 2.66 Å"}, "guest_to_neighbours_A": {"Ru": [2.56, 2.56, 2.56, 2.68, 2.68, 2.68, 2.68, 2.68, 2.68]}, "largest_move_of_the_host_A": 0.03, "guest_Bader_charge_e": -0.02, "guest_Hirshfeld_moment_muB": 0.0, "change_in_work_function_eV": -0.03, "segregation_energy_eV": -0.42}, "PBEsol": {"guest_Hirshfeld_moment_muB": 0.0}, "RPBE": {"guest_Hirshfeld_moment_muB": 0.0}, "change_in_work_of_separation_eV_per_guest": {"r²SCAN": 0.16, "PBEsol": 0.1, "RPBE": 0.11}, "at_this_coverage": {"r²SCAN": {"J_m2": 0.03, "percent_of_the_clean_work": 0.8}}, "agreement": "The methods agree on the sign. In r²SCAN, PBEsol and RPBE it raises the work of separation of the interface. They span 0.06 eV, or 38% of the largest."}, "with_the_guest_on_the_face_of_the_other_material": {"form": "added, 0.8 Å beyond the outermost plane of the face of TaN", "r²SCAN": {"guest_to_neighbours_A": {"N": [1.89, 1.89, 1.89], "Ta": [2.56, 2.56, 2.56]}, "largest_move_of_the_host_A": 0.06, "guest_Bader_charge_e": 0.68, "guest_Hirshfeld_moment_muB": 0.0, "change_in_work_function_eV": -0.53, "segregation_energy_eV": -0.35}, "PBEsol": {"guest_Hirshfeld_moment_muB": 0.0}, "RPBE": {"guest_Hirshfeld_moment_muB": 0.0}, "change_in_work_of_separation_eV_per_guest": {"r²SCAN": 0.23, "PBEsol": 0.1, "RPBE": 0.32}, "at_this_coverage": {"r²SCAN": {"J_m2": 0.04, "percent_of_the_clean_work": 1.2}}, "agreement": "The methods agree on the sign. In r²SCAN, PBEsol and RPBE it raises the work of this parting, which isn't the easiest. They span 0.22 eV, or 69% of the largest."}, "notes_on_the_results": {"doubts": ["So its faces are metastable, and the value of a guest that disturbs them is unsure by up to about 0.5 eV."]}}, "structure": {"about": "The lowest form at the interface, relaxed in r²SCAN, in Å, from the guest outwards. The interface is normal to z.", "cell": [[10.817, 0.0, 0.0], [-5.409, 9.368, 0.0], [-5.409, 3.123, 22.328]], "atoms": "Ni 0.00 0.00 0.00; N 1.15 -0.37 1.64; Ru 1.23 -0.77 -2.12; Ru 2.61 0.06 0.02; Ru -0.11 1.54 -2.14; Ru -1.44 -0.77 -2.10; Ru -1.38 2.29 -0.07; N -1.80 -1.08 1.66; Ru 1.24 -2.37 -0.01; N -0.97 1.82 1.79; Ru -1.52 -2.30 -0.02; Ru 1.32 2.43 -0.08; Ru -2.90 -0.01 0.06; Ta -0.53 0.10 2.90; N 1.93 2.51 1.81; N 0.30 -3.26 1.67; Ru 2.59 1.56 -2.12; Ru -0.11 -3.11 -2.10; Ru -2.80 1.55 -2.10; Ta 2.39 0.82 2.93; Ta 1.55 -2.04 2.92; Ta 0.29 2.98 2.94; Ta -1.35 -2.76 2.92; Ru -0.11 0.00 -4.25; N -3.81 1.08 1.71; N 4.05 0.32 1.71; N 3.27 -2.51 1.80; Ru 3.93 -0.78 -2.12; N 1.14 -0.37 4.39; Ru 3.87 -2.38 -0.09; Ta -3.43 -0.59 2.94; Ta -2.62 2.29 2.95; Ru 2.58 -3.12 -2.14; Ru 1.24 3.91 -2.17; Ru 3.99 2.42 -0.08; Ru -1.46 3.91 -2.17; Ru -2.81 -3.11 -2.15; Ru -4.14 2.28 -0.08; Ru -4.17 -0.77 -2.12; N -1.77 -1.08 4.40; N -0.95 1.79 4.42; Ru 2.59 0.00 -4.25; Ru 1.24 -2.34 -4.26; Ru 1.24 2.35 -4.27; N -0.11 4.68 1.85; Ru -1.46 -2.33 -4.25; Ru -1.46 2.34 -4.26; Ru -2.81 0.00 -4.25; N -2.61 -4.02 1.81; Ru 5.20 0.01 -0.07; N -3.00 4.01 1.82; Ru -2.80 4.59 -0.09; N 1.97 2.50 4.43; N 0.30 -3.24 4.40; Ta 4.49 -1.31 2.95; Ta -0.53 0.12 5.82; N -3.86 1.09 4.42; N 4.06 0.36 4.41; N 3.22 -2.52 4.43; Ru -4.17 3.91 -2.12; Ru -5.52 1.57 -2.11; Ru 3.94 2.35 -4.24; Ru 3.94 -2.34 -4.27; Ta 3.63 -4.19 2.96; Ru -0.11 -4.67 -4.24; Ta 2.39 0.83 5.82; Ta 1.55 -2.04 5.82; Ru -4.16 2.34 -4.24; Ta -5.51 1.56 2.91; N -0.11 4.68 4.45; N -2.60 -3.97 4.43; Ru 5.29 -3.12 -2.17; Ta 0.31 2.99 5.82; Ru 1.24 -0.79 -6.40; Ta -1.36 -2.76 5.82; Ru -0.10 1.56 -6.42; Ru -1.46 -0.77 -6.40; N -3.04 3.97 4.43; N -4.67 -1.80 4.44; N 6.17 -1.85 1.82; Ru 5.29 0.00 -4.24; Ta -2.61 2.28 5.83; Ta -3.43 -0.60 5.83; Ru 2.59 -4.68 -4.27; Ru 6.55 -2.31 -0.09; N -5.96 3.27 1.71; Ru 5.30 -4.68 -0.12; Ru 2.60 1.56 -6.40; Ta -4.70 4.44 2.94; Ru -0.12 -3.12 -6.39; Ru -2.82 1.56 -6.39; Ru -5.49 4.66 0.03; N 1.14 -0.37 7.24; Ta 4.47 -1.32 5.83; N -0.94 1.79 7.23; N -1.77 -1.07 7.24; Ru 3.94 -0.78 -6.40; Ru 2.58 -3.13 -6.42; N 1.97 2.50 7.22; N 0.30 -3.24 7.24; Ta -1.78 5.17 5.83; Ta 6.57 -3.49 2.96; Ta -4.26 -3.48 5.83; N -5.94 3.23 4.42; Ta -5.52 1.56 5.83; Ru -6.87 3.92 -2.12; Ru 6.65 -2.34 -4.27; Ru 5.30 -4.68 -4.29; N -3.86 1.09 7.25; N 3.21 -2.52 7.23; Ru 5.30 1.56 -6.38; Ru 1.23 -5.47 -6.40; Ru -0.10 0.00 -8.55; N -0.11 4.68 7.21; Ta -4.69 4.44 5.83; Ta -0.52 0.12 8.72; N -3.04 3.97 7.22; N -4.67 -1.79 7.22; Ru 5.29 -3.12 -6.44; Ru 2.58 -0.01 -8.52; Ta -7.59 3.69 2.96; Ru 1.24 2.34 -8.56; Ru 1.23 -2.35 -8.56; Ru -2.80 0.00 -8.52; Ru -1.44 2.33 -8.55; Ru -1.46 -2.33 -8.56; Ta 2.39 0.82 8.71; Ta 1.55 -2.05 8.72; Ta 0.29 2.99 8.70; Ru 8.00 -4.59 -0.09; Ta -1.36 -2.75 8.72; Ru 6.65 -0.77 -6.40; Ru 3.94 -5.47 -6.44; Ta -3.43 -0.58 8.71; Ta -2.63 2.30 8.72; Ru 3.95 2.35 -8.51; Ru 3.93 -2.36 -8.55; Ru -0.11 -4.67 -8.52; Ru -4.16 2.34 -8.51; Ta 4.49 -1.31 8.72; N -5.94 3.23 7.25; N -6.76 0.36 7.25; Ru 5.29 0.00 -8.51; N 1.15 -0.37 9.96; N -0.95 1.82 9.85; Ru 2.59 -4.69 -8.56; N -1.77 -1.06 9.96; Ru 8.00 -4.67 -4.27; Ta -7.60 3.71 5.83; Ta -1.78 5.18 8.70; N 1.92 2.50 9.85; Ta -5.52 1.56 8.75; N 0.29 -3.25 9.96; N 3.24 -2.53 9.85; N -3.80 1.08 9.96; Ru 8.00 -3.11 -6.42; Ru 1.32 -0.85 -10.63; Ru -1.44 -0.68 -10.63; Ru 6.65 -5.46 -6.44; Ru -0.05 1.58 -10.69; Ta -4.71 4.45 8.71; N -0.11 4.68 9.80; Ru 2.62 1.49 -10.58; N -4.65 -1.84 9.85; N -3.01 4.02 9.85; Ru -2.80 1.64 -10.59; Ru 6.65 -2.34 -8.56; Ru -0.21 -3.15 -10.63; Ru 5.30 -4.68 -8.57; Ru 4.01 -0.83 -10.59; Ru 2.58 -3.18 -10.69; Ru 5.30 1.56 -10.54; Ru 1.16 -5.45 -10.58; N -6.80 0.31 9.96; N -8.01 5.40 7.23; N -5.96 3.29 9.96; Ta -7.60 3.70 8.72; Ru 5.32 -3.13 -10.63; Ru 6.71 -0.72 -10.58; Ru 3.94 -5.44 -10.63; Ru 9.35 -5.46 -6.40; Ru 8.00 -4.66 -8.55; Ru 6.63 -5.48 -10.63; Ru 7.96 -3.08 -10.69; N -8.03 5.39 9.85; Ta -9.66 5.88 8.70; Ru 9.28 -5.49 -10.59"}, "run_times": ["relaxations with the learned potential PET-MAD, which propose the guest's sites, 3 runs (96 to 187 atoms): 163 to 194 s each on 16 vCPUs (AMD EPYC, Intel Xeon).", "r²SCAN relaxation, 3 runs (96 to 97 atoms): 80 to 1,256 s each on 8 vCPUs (AMD EPYC, Intel Xeon).", "r²SCAN single point, with a search for lower electronic states, in the DFT code (96 atoms): 664 s on 8 vCPUs (AMD EPYC).", "r²SCAN single point, with a search for lower electronic states, in the DFT code (96 atoms): 746 s on 16 vCPUs (Intel Xeon).", "PBEsol stresses of the perfect crystal, for its lattice, in the DFT code (2 atoms): 13 s on 16 vCPUs (AMD EPYC).", "PBEsol single point, with a search for lower electronic states, in the DFT code, 2 runs (96 atoms): 578 to 642 s each on 8 vCPUs (AMD EPYC).", "RPBE stresses of the perfect crystal, for its lattice, in the DFT code (2 atoms): 13 s on 16 vCPUs (AMD EPYC).", "RPBE single point, with a search for lower electronic states, in the DFT code, 2 runs (96 atoms): 513 to 588 s each on 8 vCPUs (AMD EPYC).", "r²SCAN relaxation, 6 runs (187 atoms): 309 to 2,251 s each on 16 vCPUs (AMD EPYC, Intel Xeon).", "r²SCAN relaxation, in which at least one calculation stopped for want of memory, 3 runs: 1,229 to 3,188 s each on 16 vCPUs (AMD EPYC, Intel Xeon Platinum 8259CL).", "r²SCAN relaxation, 6 runs (187 to 188 atoms): 27 to 74 s each on one H100.", "r²SCAN relaxation, 2 runs (187 atoms): 593 to 691 s each on 32 vCPUs (AMD EPYC).", "r²SCAN single point, with a search for lower electronic states, in the DFT code, in which at least one calculation stopped for want of memory (187 atoms): 2,341 s on 16 vCPUs (AMD EPYC).", "r²SCAN single point, with a search for lower electronic states, in the DFT code, 2 runs (187 atoms): 135 to 385 s each on one H200.", "r²SCAN single point, with a search for lower electronic states, in the DFT code, 9 runs (187 to 188 atoms): 59 to 280 s each on one H100.", "PBEsol single point, with a search for lower electronic states, in the DFT code, 3 runs (187 to 188 atoms): 46 to 71 s each on one H100.", "PBEsol single point, with a search for lower electronic states, in the DFT code, 2 runs (187 atoms): 44 to 80 s each on one H200.", "RPBE single point, with a search for lower electronic states, in the DFT code, 3 runs (187 to 188 atoms): 61 to 91 s each on one H100.", "RPBE single point, with a search for lower electronic states, in the DFT code, 2 runs (187 atoms): 51 to 85 s each on one H200.", "r²SCAN relaxation (187 atoms): 21 s on one H200."]}